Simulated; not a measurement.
{"formula": "Ca2GeO4", "space_group": "Pnma", "property": "point defect", "of": {"defect": "interstitial Ca"}, "method": {"name": "r²SCAN supercell at one k-point, searched from several starting structures in PBEsol, relaxed in VASP, given its energies by single points in our DFT code, corrected for its size, and set against HSE06's band edges, with VASP's changes of energy in a larger supercell of 280 atoms", "program": "VASP 6.6.1 for the supercells' structures, with our DFT code for their energies, our DFT code for the band edges and the permittivity, and pydefect 0.10.1 for the correction", "known_error": "This sort of defect wasn't checked systematically, but donors' levels deeper than 0.1 eV were 0.4 eV from measured ones on average, and anion vacancies' 0.6 eV; formation energies were 0.5 eV off for Schottky and Frenkel pairs, nearly all in halides, and a like calculation of neutral oxygen vacancies was 0.8 eV off; those tests had no larger supercell. All those tests but the oxygen vacancies' had VASP's energies for the supercells, and not our DFT code's. The cells weren't relaxed again in our DFT code, which would usually change the energies only slightly. A capture's relaxation and emission peak are more sensitive to that."}, "notes": ["Charges from +2 to 0 were calculated, in a supercell of 112 atoms whose images lie 12.5 Å apart. There, at one mean-value k-point, away from Γ, VASP relaxed 25 defect structures with PBEsol, and then, with r²SCAN, the best at each charge that the defect held. A relaxation stops, often at its first step in the second functional, once it is predicted to gain under 4 meV more in the first or 8 meV in the second, and that gain is counted. One that runs out of steps may have up to 50 meV left. The size correction (after Kumagai and Oba) uses a static permittivity of 7.6 to 8.1 by axis.", "Only its likeliest places were calculated, so a lower one may have been missed. Only the nearest neighbours are listed, so longer bonds may be left out. HSE06 often makes so wide a gap too narrow, by a few tenths of an eV or, in the widest, by over 2 eV, so levels may lie further from one edge or both than is given, and one just inside the true gap may be missed. The edges' error also passes into the formation energies of charged states, and of those with a shallow or localised carrier.", "The remaining notes are on the crystal's structure and ground state.", "The gap in r²SCAN is typically 20 to 30% too narrow, by our tests."], "caution": "Some of these results are doubtful; see the notes after them.", "values": {"host_band_gap_eV": 5.46, "stable_charges": [2, 0], "further_charges_may_be_stable": true, "transition_levels": [{"charges": "+2/0", "above_valence_band_eV": 4.16, "below_conduction_band_eV": 1.3}], "formation_energy_with_fermi_level_at_valence_band_top_eV": {"+2": -4.46, "+1": 0.05, "0": 3.86}, "formation_energy_with_fermi_level_in_mid_gap_eV": 1.01, "growth_for_these_energies": {"favours_the_defect": "most", "chemical_potentials_from_elements_at_0_K_eV": {"Ca": -3.06}, "in_equilibrium_with": ["elemental Ge", "solid CaO from the Materials Project"]}, "opposite_growth": {"chemical_potentials_from_elements_at_0_K_eV": {"Ca": -5.84}, "in_equilibrium_with": ["O₂ gas at 1000 K and 1 bar", "solid CaGeO₃ from the Materials Project"], "adds_to_formation_energy_eV": 2.78}, "capture_of_a_carrier": {"charge_before": 0, "captures": "hole", "zero_phonon_line_eV": 3.81, "relaxation_energy_eV": 2.33, "mean_phonon_energy_meV": null, "huang_rhys_factor": null, "classical_barrier_to_nonradiative_capture_eV": null, "emission_peak_if_radiative_eV": 1.48, "emission_width_at_300_K_eV": 0.88}}, "structure": {"cell": {"a": 11.388, "b": 6.778, "c": 5.238}, "sites": [["Ca", "4a", 0, 0, 0], ["Ca", "4c", 0.2204, 0.25, 0.4922], ["Ge", "4c", 0.4039, 0.25, 0.9303], ["O", "4c", 0.0461, 0.25, 0.7124], ["O", "4c", 0.4072, 0.25, 0.2634], ["O", "8d", 0.1637, 0.5438, 0.2837]], "relaxed_in": "r²SCAN", "starting_structure": "a measured one from the Crystallography Open Database"}, "ground_state": {"method": "r²SCAN", "program": "our DFT code", "energy_above_hull_meV_per_atom": 0, "magnetic_order": "none"}, "notes_on_the_results": {"notes": ["Aligned by the mean electrostatic potential, HSE06's valence-band top lies 0.79 eV below r²SCAN's, and its conduction-band bottom 0.34 eV above r²SCAN's, whose gap is 4.33 eV with the supercell's settings. Unless it is said below, a deep level stays put while those edges move, so its depth changes by that edge's shift.", "The formation energies and levels are from single points in our DFT code with r²SCAN, at the same k-point, on the structures that VASP relaxed: the perfect cell's and the defect's at charges of +2, +1 and 0. The elements' energies are our DFT code's too, as the chemical potentials are. The structures, the spins, the orbitals that decide which states count, the changes in the larger supercell and the relaxation that follows a capture are VASP's. So are r²SCAN's own gap and band edges above, and the energy by which the perfect crystal traps a carrier, which therefore compares only roughly with the energies here.", "With r²SCAN, VASP also relaxed the states that are stable or nearly so in a larger supercell, of 280 atoms whose images lie 16.9 Å apart, and corrected them likewise. That changed their energies by +0.01 eV at +2, +0.03 eV at +1 and 0.00 eV at 0. The results include those changes, while the structures, the relaxation that follows a capture and any other state's energy are the first cell's. Counting from the valence-band top, the first cell alone gave (+2/0) at 4.16 eV.", "The level (+2/0) takes more than one electron at once (negative U), and there the charge +1 lies 0.35 eV higher.", "At a charge of +2, it has 6 O at 2.23 to 2.67 Å and 1 Ge at 2.67 Å. At a charge of 0, it has 5 O at 2.13 to 2.58 Å, and one Ge atom has moved 1.5 Å away from it.", "From its element at 0 K, whatever else that would form, it costs 3.06 eV less.", "At a charge of 0 the defect can capture a hole from the valence-band top, which frees 3.81 eV. The atoms then rearrange, by 44.5 amu^½ Å in mass-weighted distance, and give 2.33 eV to phonons, so the emission peaks at 1.48 eV. Of that relaxation, 0.26 eV is the correction for the cell's size, mostly for the ions' polarisation beyond it. The motion and its forces are only those within the cell. An atom moves by 1.5 Å or more, so that distance is too long if a like site lies nearer. By the forces that set off that motion, the phonons' mean energy is 37 meV, and so the Huang–Rhys factor is 63. That makes the band 0.69 eV wide at half its height in the cold, and 0.88 eV at 300 K. The two states' parabolas cross 0.23 eV up, which is the classical barrier to capture without light. Any error in HSE06's gap passes into these energies. This capture is at the level (+1/0), 3.81 eV above the valence-band top and 1.65 eV below the conduction-band bottom. That isn't among the levels above, since the state at a charge of +1 misses being stable by 0.35 eV where it comes nearest. In that state, with one unpaired electron and 85% of the atoms' spin on one Ge and two O, it has 6 O at 2.33 to 2.38 Å and 1 Ge at 2.73 Å. One pair of parabolas doesn't describe so long a move, so the phonons' energy, the Huang–Rhys factor and the barrier can't be trusted. The hole is taken from its band's edge, though by this method it first traps itself in this crystal, by 0.78 eV, which would lower the zero-phonon line by as much. In our tests in GaN, this method's emission peaks were 0.15 to 0.9 eV too low.", "No run was made at a negative charge, since the search stops where PBEsol shows no level of the defect's own for more electrons, so such a state isn't ruled out.", "O₂ is taken as no richer than at 1000 K and 1 bar, and all else is at 0 K. With the Fermi level less than 2.23 eV above the valence-band top its energy is below zero, so it would form until it had pushed the Fermi level back.", "The remaining notes are on the crystal's structure and ground state.", "Learned potentials relaxed some other structures of this formula and put them higher, and DFT didn't calculate them, so one may still be lower."]}, "run_times": {"this_property": ["Our DFT code, r²SCAN single point, 5 runs: from 15 s (28 atoms, 24 k-points) to 2.4 min (113 atoms, 1 k-point, charged cell) on 4 vCPUs, summing to 8.1 min.", "Our DFT code, HSE06 single point with band energies (28 atoms, 18 k-points, bands at 6 k-points): 3.6 min on 16 vCPUs (AMD EPYC).", "Our DFT code, r²SCAN single point with band energies (28 atoms, 64 k-points, bands at 4 k-points): 23 s on 16 vCPUs (AMD EPYC).", "Our DFT code, r²SCAN DFPT Γ-point phonons, permittivity and Born charges with their ground state (28 atoms, 24 k-points, further k-points of its own for the field's response): 71 s on 16 vCPUs (AMD EPYC).", "pydefect, finite-size charge corrections, 21 runs: 2 to 3 s each on 4 vCPUs (AMD EPYC), summing to 57 s.", "Its runs, timed or not, include those on the perfect crystal, and any on an element, but not those behind its hull of competing phases."]}}